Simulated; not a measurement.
{"formula": "CuGa2", "space_group": "I4/mcm", "property": "optical response and colour of a metal", "method": {"name": "r²SCAN", "program": "dft", "known_error": "In our tests on 21 metals, its reflectance near 633 nm missed the measured one by 4 percentage points in the median, but by 19 to 28 in copper, TiN and AuAl₂, and in an earlier test by 38 in VN."}, "notes": ["The spectrum is that of independent particles, without local fields or spin–orbit coupling. The free electrons' damping isn't calculated, but taken as 0.1 eV. The transitions between bands are smeared by 0.1 eV, and their lifetimes, which would smooth peaks and dips, are left out.", "A reflectance is a flat surface's at normal incidence, and the colour is that of its mirror reflection in daylight. They and ε are means over polarisations. The film is free-standing and has that mean ε, and the sunlight is AM1.5G. The sphere is far smaller than the wavelength, and a value for a range is a mean over photon energy. The dip is the lowest clear local minimum from 390 to 750 nm, and its place is only rough.", "r²SCAN puts the filled d bands of Cu too high, so any transitions from them begin too low, in a true metal by some tenths of an eV.", "The lowest plasmon is taken as the first energy at which ε₁ rises through zero with an ε₂ under 2, or under 5 if that zero is sharp. The strongest peak of energy loss can lie far higher. Over 8 eV ε₁ often grazes zero, so the plasmon can be many eV wide, and another zero could have counted. Its energy hasn't been tested against measurement."], "caution": "The crystal's structure or ground state is in some doubt; see the notes after the results.", "values": {"unscreened_plasma_energy_of_free_electrons_eV": 9.45, "least_unscreened_plasma_energy_over_polarisations_eV": 9.34, "polarisation_of_plasmon_and_onset": "none, as they are those of the mean ε", "lowest_plasmon_eV": 14.38, "interband_onset_eV": null, "reflectance_percent": {"450 nm": 80, "550 nm": 77, "633 nm": 72, "650 nm": 73}, "permittivity_at_633_nm": {"ε1": -17, "ε2": 31}, "dip_in_reflectance": {"wavelength_nm": 610, "reflectance_percent": 72}, "interband_ε2": {"0.5 eV": 58, "0.75 eV": 36, "1 eV": 31, "1.25 eV": 26, "1.5 eV": 28, "2 eV": 31, "3 eV": 11, "5 eV": 4.7}, "plasmonic_quality_−ε1/ε2_at_633_nm": 0.55, "colour_CIELAB": {"L*": 90, "a*": -3, "b*": -2, "C*": 4}, "sunlight_absorbed_by_an_opaque_piece_percent": 19, "daylight_through_a_10_nm_film_percent": 10, "width_of_hyperbolic_range_eV": 0.0, "absorption_of_a_small_sphere_in_water_um2_per_um3": {"400 to 700 nm": 7.0, "700 to 1350 nm": 2.2}, "mean_interband_ε2_from_800_to_2500_nm": 33}, "structure": {"cell": {"a": 6.041, "c": 4.906}, "sites": [["Cu", "4a", 0, 0, 0.25], ["Ga", "8h", 0.1558, 0.6558, 0]], "relaxed_in": "r²SCAN", "starting_structure": "a guess, made by putting other elements into another crystal's structure, and relaxing or resizing it with learned potentials"}, "ground_state": {"method": "r²SCAN", "program": "dft", "energy_above_hull_meV_per_atom": 67, "magnetic_order": "none"}, "notes_on_the_results": {"notes": ["The free electrons' plasma energy is 9.45 eV (9.3 across c and 9.7 along c). With the transitions between bands, the lowest plasmon lies at 14.38 eV, where the mean ε₁ rises through zero and ε₂, with the free electrons' part, is 0.42.", "Up to 8 eV, the mean ε₂ of the transitions between bands has a local peak of 35 at 2.1 eV. It is already over 1 at 0.3 eV, the lowest energy that is looked at, so no onset is given. A clear window, in which it stays under 1 just above the plasmon, is looked for only where the plasmon lies under 5 eV.", "At 633 nm, depending on the polarisation, it reflects 69% across c and 78% along c, a contrast of 9 points.", "The absorption of a small sphere of it in water has no strong, clear peak between 0.5 and 5 eV, but rises to 72 μm² per μm³ by 5 eV. The sphere's plasmon needs ε₁ near −3.5 and a small ε₂.", "The remaining notes are on the crystal's structure and ground state.", "The crystal lies 67 meV per atom above another structure of this formula, one built by analogy with a form of CuAl₂, in space group Fm-3m.", "Another structure of this formula, a measured one (COD 1524302) in space group P4/mmm, lies 46 meV per atom below the crystal."]}, "run_times": {"this_property": ["r²SCAN single point with independent-particle optics (6 atoms, 9×9×9 k-mesh, 75 bands, k·p interpolation between the k-points): 95 s on 4 vCPUs (Intel Xeon)."]}}